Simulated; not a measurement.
{"formula": "Pr3BiO6", "space_group": "R-3", "property": "effective masses", "method": {"name": "r²SCAN without spin–orbit coupling or phonons, as the bare bands' conductivity masses, averaged over each edge's carriers at 300 K", "program": "Our DFT code and BoltzTraP2 26.3.1"}, "notes": ["A carrier's mass is the harmonic mean over directions.", "The distance to the next band is the least at one k-point, among the states within 0.1 eV of the edge.", "Spin–orbit coupling on its heavy atoms can change the masses markedly.", "Real 4f levels, which are left out, can lie within the gap, and then take the place of a band edge.", "Coordinates of k are in the reciprocal axes of the conventional cell.", "The remaining notes are on the crystal's structure and ground state.", "Pr is calculated as trivalent, with its 4f electrons held in the core, so their moment and levels are left out. Its PAW file is pslibrary's, regenerated with an added f projector that was set by agreement with VASP.", "Pr's filled 4f level can really lie above the anions' bands, and narrow the gap greatly.", "The gap in r²SCAN is usually too narrow, unless a real 4f level lies inside it.", "With spin–orbit coupling a gap in r²SCAN is usually too narrow, so it needn't be nearer the real one than the gap without.", "The ground state's values with spin–orbit coupling are our DFT code's without it, plus the changes that VASP finds in r²SCAN, since our DFT code can't add it with our PAW files that hold 4f electrons in the core."], "caution": "Some of these results are doubtful; see the notes after them.", "values": {"electron_mass_mₑ": 7.4, "electron_masses_by_direction_mₑ": {"in the ab plane": 13, "along c": 4.0}, "electron_density_of_states_mass_mₑ": 9.8, "effective_density_of_conduction_states_at_300_K_per_cm3": 7.6e+20, "conduction_bottom_at": "near k = (0, 0, 0.49)", "distance_to_the_next_conduction_band_eV": 0.27, "hole_mass_mₑ": 2.8, "hole_masses_by_direction_mₑ": {"in the ab plane": 3.7, "along c": 1.8}, "hole_density_of_states_mass_mₑ": 5.6, "effective_density_of_valence_states_at_300_K_per_cm3": 3.3e+20, "valence_top_at": "near k = (0, 0, 1)", "distance_to_the_next_valence_band_eV": 0.37}, "structure": {"cell": {"a": 10.163, "c": 11.876}, "sites": [["Pr", "18f", 0.0387, 0.2653, 0.2092], ["Bi", "3a", 0, 0, 0], ["Bi", "3b", 0, 0, 0.5], ["O", "18f", 0.0264, 0.2198, 0.4047], ["O", "18f", 0.0281, 0.187, 0.8695]], "relaxed_in": "r²SCAN", "starting_structure": "a calculated one from the Alexandria database"}, "ground_state": {"method": "r²SCAN", "program": "our DFT code", "energy_above_hull_meV_per_atom": 55, "magnetic_order_without_4f_moments": "none"}, "notes_on_the_results": {"notes": ["The remaining notes are on the crystal's structure and ground state.", "The ground state's band edges weren't searched for again with spin–orbit coupling, so its gap with that may be too wide."], "on_the_method": {"known_error": "We have no test on bands as narrow as its electrons', whose masses depend strongly on the functional, and whose real carriers often hop as small polarons."}}, "run_times": {"this_property": ["Our DFT code, r²SCAN single point with band energies, 5 runs (20 atoms, 32 k-points): from 8 s (bands at 36 k-points) to 43 s (bands at 320 k-points) on 16 vCPUs, summing to 1.9 min.", "Our DFT code, r²SCAN single point with band energies (20 atoms, 32 k-points, bands at 2 k-points): 15 s on 4 vCPUs (Intel Xeon).", "BoltzTraP2, band interpolation and Boltzmann transport (20 atoms, 4 bands, 257 irreducible k-points): 4 s on 4 vCPUs (AMD EPYC).", "Together these used 32 vCPU-minutes."]}}